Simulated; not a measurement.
{"formula": "RbTlPuSe3", "space_group": "P2_1/m", "property": "effective masses", "method": {"name": "r²SCAN+rVV10 without spin–orbit coupling or phonons, as the bare bands' conductivity masses, averaged over each edge's carriers at 300 K", "program": "The DFT code and BoltzTraP2 26.3.1"}, "notes": ["The layers lie in the ab plane.", "A carrier's mass is the harmonic mean over directions.", "The distance to the next band is the least at one k-point, among the states within 0.1 eV of the edge.", "The moments are held in their order, which a real crystal may have lost at 300 K. Another order, even of nearly the same energy, can halve or double a heavy mass.", "Values are capped at 50 mₑ. A heavier mass is only rough, and the interpolation's noise can make it far too light.", "In reality an actinide's 5f bands are much changed by spin–orbit coupling and by correlation, which are left out, so the figures for any edge that is made of them are only a rough guide.", "The remaining notes are on the crystal's structure and ground state.", "A partly filled 5f shell has several states in r²SCAN, and a calculation can end in one that is up to 0.1 eV per atom above the lowest, with another gap and another ranking of the magnetic orders.", "r²SCAN puts the filled 5f levels of plutonium too high and the empty ones too low, so the real gap may be much wider than r²SCAN's.", "r²SCAN+rVV10 can choose the wrong magnetic order, or give one to a crystal that really has none."], "caution": "Some of these results are doubtful; see the notes after them.", "values": {"electron_mass_mₑ": 9.7, "electron_masses_by_direction_mₑ": {"along [101]": 5.3, "along b": 8.4, "at 12° from [10−1]": "over 50"}, "electron_mass_within_layers_mₑ": 11, "electron_density_of_states_mass_mₑ": 8.8, "effective_density_of_conduction_states_at_300_K_per_cm3": 6.5e+20, "distance_to_the_next_conduction_band_of_its_spin_eV": 0.0, "hole_mass_mₑ": 4.3, "hole_masses_by_direction_mₑ": {"at 4° from [101]": 2.7, "along b": 3.7, "at 16° from [10−1]": 20}, "hole_mass_within_layers_mₑ": 4.9, "hole_density_of_states_mass_mₑ": 4.8, "effective_density_of_valence_states_at_300_K_per_cm3": 2.6e+20, "distance_to_the_next_valence_band_of_its_spin_eV": 0.05}, "structure": {"cell": {"a": 8.485, "b": 4.304, "c": 10.441, "beta": 95.08}, "sites": [["Rb", "2e", 0.0901, 0.25, 0.1802], ["Tl", "2e", 0.7542, 0.25, 0.5052], ["Pu", "2e", 0.4125, 0.25, 0.8315], ["Se", "2e", 0.1392, 0.25, 0.6763], ["Se", "2e", 0.4708, 0.25, 0.3072], ["Se", "2e", 0.6968, 0.25, 0.0105]], "relaxed_in": "r²SCAN+rVV10", "starting_structure": "a calculated one from the Alexandria database"}, "ground_state": {"method": "r²SCAN+rVV10", "program": "dft", "energy_above_hull_meV_per_atom": 31, "magnetic_order": "antiferromagnetic"}, "notes_on_the_results": {"notes": ["Electrons: 5.28 mₑ along [101], 8.37 along b and 3100 at 12° from [10−1], with a harmonic mean of 9.70. Within the layers the mass runs from 8.37 mₑ along b to 15.2 along a, with a harmonic mean of 10.8. Their density-of-states mass, with all bands and valleys, is 8.77 mₑ. At the edge's own wavevector, the next band of its spin lies 0.01 eV higher. Among the states within 0.1 eV of the edge, that vertical distance falls to zero.", "The gap of these bands, 0.37 eV, is well under HSE06's, 0.81, so their edges may be other states than the real ones, or have other shapes.", "The magnetic cell is twice as large as the crystal's primitive cell. That folds the bands, so the next band can be the same one, brought from another wavevector.", "The remaining notes are on the crystal's structure and ground state.", "The ground state's moments on plutonium are the spins alone, without the orbital moments that spin–orbit coupling brings. The real moments on plutonium, and their order, may be quite different, or they may vanish.", "The ground state's band edges weren't searched for again with spin–orbit coupling, so its gap with that may be too wide."], "on_the_method": {"known_error": "We have no test on magnets or on bands as narrow as its electrons' and holes', whose masses depend strongly on the functional, and whose real carriers often hop as small polarons."}}, "run_times": {"this_property": ["r²SCAN+rVV10 single point with band energies, 6 runs (24 atoms, 60 k-points, spin-polarised): from 3.0 min (bands at 2 k-points) to 8.4 min (bands at 259 k-points) on 16 vCPUs, summing to 27 min.", "BoltzTraP2, band interpolation and Boltzmann transport (24 atoms, 28 bands, 426 irreducible k-points): 5 s on 4 vCPUs (Intel Xeon).", "Together these used 7.3 vCPU-hours."]}}